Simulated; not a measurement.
{"formula": "NiCr2O4", "space_group": "Ima2", "property": "pair of antisites", "of": {"defect": "Cr and Ni on each other's sites", "charge": 0}, "method": {"name": "r²SCAN+U (U = 2.4 eV on Ni and 1 eV on Cr) supercell, relaxed in a fixed cell", "program": "dft", "known_error": "It wasn't checked against measurement; in our tests larger cells changed it by up to 0.52 eV, and may change it by more where the two atoms aren't neighbours or leave their sites."}, "notes": ["Two nearby atoms of unlike elements, from among Cr and Ni, were exchanged in an antiferromagnetic supercell of 112 atoms that repeats every 11.7 Å, and all atoms were relaxed in the fixed cell.", "Only the neutral defect was calculated, though in a crystal with a gap a charged one may cost less.", "An element's sites are numbered in the order in which the structure lists them.", "The remaining notes are on the crystal's structure and ground state.", "In our tests on oxides, the gap in r²SCAN with a U missed measured ones by 0.5 eV on average, and was about as often too wide as too narrow.", "r²SCAN+U can choose the wrong magnetic order, or give one to a crystal that really has none.", "With a U, an order of the d orbitals can distort a crystal far more than it really does."], "caution": "Some of these results are doubtful; see the notes after them.", "values": {"energy_to_exchange_two_nearby_atoms_eV": 1.42}, "structure": {"cell": {"a": 6.063, "b": 8.172, "c": 5.83}, "sites": [["Ni", "4b", 0.25, 0.1336, 0], ["Cr", "4a", 0, 0, 0.4994], ["Cr", "4b", 0.25, 0.7484, 0.2444], ["O", "4b", 0.25, 0.5045, 0.224], ["O", "4b", 0.25, 0.5085, 0.7734], ["O", "8c", 0.0291, 0.7428, 0.9958]], "relaxed_in": "r²SCAN+U (U = 2.4 eV on Ni and 1 eV on Cr)", "starting_structure": "a measured one from the Crystallography Open Database"}, "ground_state": {"method": "r²SCAN+U", "program": "dft", "energy_above_hull_meV_per_atom": 22, "magnetic_order": "antiferromagnetic", "kind_of_order_is_decided_in_this_method": false}, "notes_on_the_results": {"notes": ["The cheapest pair is Cr1–Ni (3.46 Å), whose exchange takes 1.42 eV.", "The mean distance to the atoms that were nearest to each site goes from 2.00 to 2.08 Å with Ni on Cr1's site (6 O) and from 1.97 to 1.91 Å with Cr on Ni's site (4 O).", "The exchanged atoms' moments: Ni +1.7 μB, against +1.7 on its own site; Cr −2.3 μB, against −2.4 on its own site. Each is counted in a sphere whose size follows the atom's shortest bond, so part of a change can come from that. The crystal's gap in r²SCAN+U is 2.33 eV, and the swap leaves 2.0 empty states in it, about 1.7 eV above the valence band. Its filled levels lie up to about 0.1 eV above the valence band.", "With a U, electrons can settle in several states. Those beside the swap weren't fully searched, and no start moved an electron between atoms, so a lower state may have been missed.", "A learned potential (PET-OMat) gave DFT its first guesses, and found no other low minimum by pushing the atoms around this pair, leaving aside any in which it goes back. Also relaxed: Cr1–Ni (3.36 Å), 0.03 eV higher; Cr2–Ni (3.46 Å), 0.07 eV higher; another Cr2–Ni (3.46 Å), 0.09 eV higher; Cr2–Ni (3.51 Å), 0.11 eV higher; Cr2–Ni (3.49 Å), 0.13 eV higher.", "The remaining notes are on the crystal's structure and ground state.", "The crystal's structure is within 0.1 Å of space group Imma.", "The crystal's relaxation began in space group Fd-3m with 14 atoms in the primitive cell, and didn't keep that symmetry.", "The magnetic order is undecided, since the lowest states are too close to rank with confidence.", "In rougher runs, whose k-points may differ, another magnetic order lies only 0.7 meV per Ni or Cr atom above the one that is given, and has a gap in r²SCAN+U that is about 0.5 eV narrower."]}, "run_times": {"this_property": ["The learned potential PET-OMat, relaxations of a supercell with an antisite pair (112 atoms, 6 defect positions): 67 s on 16 vCPUs (AMD EPYC).", "r²SCAN+U relaxation in a fixed cell, 10 runs (112 atoms, 8 k-points, spin-polarised): from 2.5 min to 7.4 min (both of those: 5 steps) on 16 vCPUs, summing to 43 min.", "r²SCAN+U single point, 19 runs (spin-polarised): from 17 s (28 atoms, 64 k-points) to 6.0 min (112 atoms, 8 k-points) on 16 vCPUs, summing to 72 min.", "r²SCAN+U single point (28 atoms, 32 k-points, spin-polarised): 30 s on 4 vCPUs (Intel Xeon).", "Together these used 31 vCPU-hours.", "Its runs, timed or not, include those on the perfect crystal."]}}